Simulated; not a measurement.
{"formula": "Mn2Ni9Pd", "space_group": "P4/mmm", "property": "magnetic ground state among collinear orders", "method": {"name": "r²SCAN", "program": "dft", "known_error": "On metals of V to Ni other than oxides and halides in our tests, it told rightly whether a magnet has a net moment or is an antiferromagnet in 82 of 96, made strong magnets' net moments 14% too large on average, and gave moments to 13 of 22 that have no magnetic order. Its competing phases and elements may have used any of our builds. Put on one zero, their energies agreed within 0.13 meV per atom in nine of ten, but about one magnetic run in fifty ended in another state."}, "notes": ["The moments are spins alone, and a site's is that within a sphere whose radius is about 0.4 of its atom's shortest bond.", "A label such as Ni1 counts that element's sites, in the structure's order.", "Moments that are too large can reverse the polarisation's sign, as they do in iron.", "In our tests r²SCAN made most magnetic metals' net moments too large, a few by over half. A weak moment can be several times too large, and even a large one may not be real."], "caution": "Some of these results are doubtful; see the notes after them.", "values": {"magnetic_order": "ferromagnetic", "kind_of_order_is_decided_in_this_method": true, "net_moment_μB_per_formula_unit": 13.96, "magnetisation_T": 1.19, "site_moments_μB": {"Mn": 3.57, "Ni1": 0.81, "Ni2": 0.77, "Ni3": 0.79, "Ni4": 0.8, "Pd": 0.27}, "spin_polarisation_at_fermi_level_percent": -55, "list_of_orders": [{"order": "parallel spins", "energy_meV_per_magnetic_atom": 0}, {"order": "spins opposed in none of the Mn–Mn pairs at 3.51 Å, none at 3.57 Å and all at 7.22 Å", "energy_meV_per_magnetic_atom": 19.4}, {"order": "spins opposed in all of the Mn–Mn pairs at 3.51 Å, none at 3.57 Å and none at 7.22 Å", "energy_meV_per_magnetic_atom": 40}, {"order": "spins opposed in none of the Mn–Mn pairs at 3.51 Å, 1/4 at 3.57 Å and none at 7.22 Å", "energy_meV_per_magnetic_atom": 47}]}, "structure": {"cell": {"a": 3.568, "c": 10.734}, "sites": [["Mn", "2g", 0, 0, 0.3363], ["Ni", "1c", 0.5, 0.5, 0], ["Ni", "2e", 0, 0.5, 0.5], ["Ni", "2h", 0.5, 0.5, 0.3347], ["Ni", "4i", 0, 0.5, 0.1709], ["Pd", "1a", 0, 0, 0]], "relaxed_in": "r²SCAN", "starting_structure": "a calculated one from the Alexandria database"}, "ground_state": {"method": "r²SCAN", "program": "dft", "energy_above_hull_meV_per_atom": 45}, "notes_on_the_results": {"notes": ["By their coarse meshes of k-points, the list's energies can be several meV off.", "The polarisation is averaged over about 0.1 eV, and is negative since it favours the minority spin.", "This is the lowest state found from 14 collinear starts. The list's distances and energies, per Mn or Ni atom, are from rougher runs with fewer k-points, on the structure relaxed from parallel spins. With the two compared states relaxed and with the full k-points, the best other state lies 17.5 meV per Mn or Ni atom higher. The list leaves out further states, from +56 up."]}}